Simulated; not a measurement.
{"series": "The resistance of grain boundaries in Al (fcc): the misorientation of the (111) twin, on other planes through [1-10]", "what_changes": "the plane's inclination to (111). A member keeps its usual name, which may be another description of the same boundary.", "about": "These values are gathered from the members' own records, and the series may have further members that aren't given here. A pair of members is compared in the methods that have both. The methods disagree on it if two put it in opposite orders, each by more than any stated margin, and it's otherwise too close to tell if one is within that margin. Signs are counted likewise. A percentage is null where the mean size is within the margin. Agreement between methods doesn't show that they're right.", "quantities": [{"quantity": "the specific resistance at 300 K, in fΩ m²", "methods_and_checks": ["Landauer transmission from plane-wave DFT, in r²SCAN, PBEsol and LAK (the meta-GGA of Lebeda, Aschebrock and Kümmel), across one flat, ordered boundary that r²SCAN relaxed from potentials' proposals. The resistance leaves out the perfect crystals' ballistic one. This method missed its lab check. As a share of what measured polycrystals show for each boundary crossed, which is itself uncertain by up to twofold, the median resistance of clean coincidence boundaries was about 90% in Al, 20% in Cu and 20% in Ni. Against less certain measurements it was about 50% in Au and 80% in Mo. Aluminium's coherent twin resisted 9 times as much as in its one measurement, in each of two programs. Earlier studies by this method missed too, as real boundaries in bulk metals resisted more than the calculated ones."], "members": [{"member": "Σ3 (111)[1-10] symmetric tilt boundary, at 0°", "r²SCAN": 0.136, "PBEsol": 0.132, "LAK": 0.134}, {"member": "Σ3 (552)/(112)[1-10] asymmetric tilt boundary, at 19.5°", "r²SCAN": 0.217, "PBEsol": 0.201, "LAK": 0.221}, {"member": "Σ3 (331)/(5 5 11)[1-10] asymmetric tilt boundary, at 22.0°", "r²SCAN": 0.225, "PBEsol": 0.208, "LAK": 0.23}, {"member": "Σ3 (441)/(225)[1-10] asymmetric tilt boundary, at 25.2°", "r²SCAN": 0.241, "PBEsol": 0.22, "LAK": 0.245}, {"member": "Σ3 (771)/(113)[1-10] asymmetric tilt boundary, at 29.5°", "r²SCAN": 0.239, "PBEsol": 0.219, "LAK": 0.243}, {"member": "Σ3 (110)/(114)[1-10] asymmetric tilt boundary, at 35.3°", "r²SCAN": 0.251, "PBEsol": 0.228, "LAK": 0.255}, {"member": "Σ3 (11 11 -1)/(115)[1-10] asymmetric tilt boundary, at 38.9°", "r²SCAN": 0.245, "PBEsol": 0.224, "LAK": 0.249}, {"member": "Σ3 (55-1)/(117)[1-10] asymmetric tilt boundary, at 43.3°", "r²SCAN": 0.243, "PBEsol": 0.222, "LAK": 0.247}, {"member": "Σ3 (33-1)/(1 1 13)[1-10] asymmetric tilt boundary, at 48.5°", "note": "Few or none of the search's random starts led straight to this form, so a lower one may well exist.", "r²SCAN": 0.237, "PBEsol": 0.217, "LAK": 0.243}, {"member": "Σ3 (22-1)/(001)[1-10] asymmetric tilt boundary, at 54.7°", "r²SCAN": 0.24, "PBEsol": 0.222, "LAK": 0.243}, {"member": "Σ3 (11 11 -7)/(-1 -1 17)[1-10] asymmetric tilt boundary, at 59.5°", "r²SCAN": 0.238, "PBEsol": 0.219, "LAK": 0.242}, {"member": "Σ3 (77-5)/(-1 -1 11)[1-10] asymmetric tilt boundary, at 62.1°", "r²SCAN": 0.236, "PBEsol": 0.219, "LAK": 0.239}, {"member": "Σ3 (55-4)/(-1-18)[1-10] asymmetric tilt boundary, at 64.8°", "r²SCAN": 0.236, "PBEsol": 0.218, "LAK": 0.24}, {"member": "Σ3 (11-1)/(-1-15)[1-10] asymmetric tilt boundary, at 70.5°", "r²SCAN": 0.239, "PBEsol": 0.221, "LAK": 0.243}, {"member": "Σ3 (44-5)/(-2-27)[1-10] asymmetric tilt boundary, at 76.7°", "r²SCAN": 0.254, "PBEsol": 0.231, "LAK": 0.259}, {"member": "Σ3 (55-7)/(-1-13)[1-10] asymmetric tilt boundary, at 80.0°", "note": "A lower candidate was set aside, since its grains had distorted to their middles or its relaxation hadn't ended.", "r²SCAN": 0.267, "PBEsol": 0.24, "LAK": 0.274}, {"member": "Σ3 (7 7 -11)/(-5 -5 13)[1-10] asymmetric tilt boundary, at 83.3°", "r²SCAN": 0.286, "PBEsol": 0.257, "LAK": 0.293}, {"member": "Σ3 (112)[1-10] symmetric tilt boundary, at 90°", "r²SCAN": 0.341, "PBEsol": 0.297, "LAK": 0.353}], "agreement": {"margin": 0.005, "all methods": {"on_each_member's_sign": {"agree": 18, "disagree": 0}, "on_each_pair's_order": {"agree": 108, "disagree": 0, "too_close_to_tell": 45}}, "PBEsol against r²SCAN": {"on_each_member's_sign": {"agree": 18, "disagree": 0}, "on_each_pair's_order": {"agree": 108, "disagree": 0, "too_close_to_tell": 45}, "mean_difference": -0.0209, "mean_absolute_difference_as_percent_of_the_mean_size": 8.6, "mean_absolute_difference_in_changes_between_members_as_percent_of_their_mean_size": 21.1}, "LAK against r²SCAN": {"on_each_member's_sign": {"agree": 18, "disagree": 0}, "on_each_pair's_order": {"agree": 115, "disagree": 0, "too_close_to_tell": 38}, "mean_difference": 0.00456, "mean_absolute_difference_as_percent_of_the_mean_size": 2.0, "mean_absolute_difference_in_changes_between_members_as_percent_of_their_mean_size": 7.1}}}]}